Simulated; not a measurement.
{"formula": "Sc6Co5Ga", "space_group": "Immm", "property": "magnetic ground state among collinear orders", "method": {"name": "r²SCAN", "program": "dft", "known_error": "On metals of V to Ni other than oxides and halides in our tests, it told rightly whether a magnet has a net moment or is an antiferromagnet in 82 of 96, made strong magnets' net moments 14% too large on average, and gave moments to 13 of 22 that have no magnetic order. Its competing phases and elements may have used any of our builds. Put on one zero, their energies agreed within 0.13 meV per atom in nine of ten, but about one magnetic run in fifty ended in another state."}, "notes": ["The moments are spins alone, and a site's is that within a sphere whose radius is about 0.4 of its atom's shortest bond.", "A label such as Sc1 counts that element's sites, in the structure's order.", "The polarisation is averaged over about 0.1 eV.", "Moments that are too large can reverse the polarisation's sign, as they do in iron.", "r²SCAN puts the magnetic metals Cr, Fe and Co too low in energy beside many of their compounds, so one that has been made can seem unstable, most of all where that element is among its competing phases.", "In our tests r²SCAN made most magnetic metals' net moments too large, a few by over half. A weak moment can be several times too large, and even a large one may not be real."], "caution": "Some of these results are doubtful; see the notes after them.", "structure": {"cell": {"a": 4.508, "b": 6.43, "c": 13.508}, "sites": [["Sc", "4g", 0, 0.2339, 0], ["Sc", "8l", 0, 0.2576, 0.3282], ["Co", "2b", 0, 0.5, 0.5], ["Co", "4i", 0, 0, 0.1663], ["Co", "4j", 0.5, 0, 0.3376], ["Ga", "2c", 0.5, 0.5, 0]], "relaxed_in": "r²SCAN", "starting_structure": "a calculated one from the Alexandria database"}, "values": {"magnetic_order": "ferromagnetic", "kind_of_order_is_decided_in_this_method": true, "net_moment_μB_per_formula_unit": 2.93, "magnetisation_T": 0.17, "site_moments_μB": {"Sc1": -0.28, "Sc2": -0.31, "Co1": 1.38, "Co2": 1.33, "Co3": 1.46}, "spin_polarisation_at_fermi_level_percent": 19, "list_of_orders": [{"order": "parallel spins", "energy_meV_per_magnetic_atom": 0}, {"order": "spins opposed in none of the Co1–Co2 pairs at 3.18 Å, 1/4 of the Co2–Co3 pairs at 3.22 Å and all of the Co3–Co3 pairs at 4.39 Å", "energy_meV_per_magnetic_atom": 24}, {"order": "spins opposed in none of the Co1–Co2 pairs at 3.18 Å, half of the Co2–Co3 pairs at 3.22 Å and none of the Co3–Co3 pairs at 4.39 Å", "energy_meV_per_magnetic_atom": 52}, {"order": "spins opposed in all of the Co1–Co2 pairs at 3.18 Å, half of the Co2–Co3 pairs at 3.22 Å and none of the Co3–Co3 pairs at 4.39 Å", "energy_meV_per_magnetic_atom": 122}]}, "ground_state": {"method": "r²SCAN", "program": "dft", "energy_above_hull_meV_per_atom": 13}, "notes_on_the_results": {"notes": ["By their coarse meshes of k-points, the list's energies can be several meV off.", "The opposed moments on Sc are too small to count in the order's name, and over 0.5 μB they would make it ferrimagnetic.", "This is the lowest state found from 25 collinear starts. The list's distances and energies, per Co, are from rougher runs with fewer k-points, on the structure relaxed from parallel spins. With the two compared states relaxed and with the full k-points, the best other state lies 17.4 meV per Co higher. The list leaves out further states, from +56 up."]}}